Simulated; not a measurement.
{"subject": "a clean grain boundary", "material": "Cu (fcc)", "boundary": "Σ25 (534)[11-2] symmetric tilt boundary", "method": "Plane-wave PAW DFT in our DFT code, at 0 K, without vibrations or spin–orbit coupling. The cell is a periodic bicrystal of 94 atoms, with two equivalent boundaries about 12 Å apart. r²SCAN relaxed its atoms (to 0.01 eV/Å, from a shaken start in place of the program's test for saddles) and its third vector, with the other two held at r²SCAN's bulk lattice. The boundary's energy is the bicrystal's excess over the perfect crystal, on the same k-points in the plane. The work of separation is the energy to part one boundary into two faces in the same repeat, so it has no plastic work and no larger reconstruction. The faces are as the cut leaves them, and may keep part of the boundary. r²SCAN relaxed the faces on a coarser mesh, and their energy is on the bicrystal's. The values in PBEsol and RPBE are single points on r²SCAN's structures, scaled evenly to each method's own bulk volume. The bicrystal's mesh has 70 k-points, a Gaussian smearing of 0.15 eV is extrapolated to none, and the smooth cutoff's middle is 450 eV in r²SCAN, 450 eV in PBEsol and 450 eV in RPBE. The search for lower electronic states was on for these energies.", "search": "Potentials only proposed the structures. 602 trials, many with annealing, varied the grains' slide and the boundary's number of atoms, in repeats of up to 2 coincidence cells. Most ran on the learned potential NEP89, and the learned potential PET-MAD ranked the best. The first two searches, which were independent, ended on the same energy. r²SCAN relaxed 6 candidates, and this is the lowest that ended soundly, or the simplest within 0.003 J/m² plus 0.7% of it. The cut is the weakest that the potential found among 79 flat and wavy ones.", "lab_check": "This sort missed its lab check, of clean boundaries in metals. The median of three of our higher-energy boundaries stood for a polycrystal. The energies were measured hot, and ours are at 0 K. Works of separation are unchecked.", "our_tests": "These are of samples from all our crystals. Of 62 boundaries searched again, about three times as long and from other seeds, 4 fell by 3 to 5% in energy and no other by over 1%. In 30, grains 1.7 times as thick changed the energy by 1.3% on average (at most 6.5%), and the excess volume by 0.03 Å (10% of its mean). Relaxing 13 again, with no symmetry and the program's own tolerances and test for saddles, left 12 within 0.5%, while one grain of the other transformed. On six, VASP's r²SCAN was within 3% of our DFT code's in the work of separation, and in the energy within 4%, or 0.003 J/m² for a twin of 0.02.", "geometry": {"relation": "The upper grain is the lower one turned by 180° about the boundary's normal.", "disorientation_deg": 51.7, "lower_grain's_directions": {"x": "[11-2]", "y": "[-571]"}, "r²SCAN_lattice_constants_A": [3.576, 3.576, 3.576], "in_series": ["symmetric tilt about [11-2], at 156.9° (the tilt angle, which is 0° on (1-10))"]}, "boundary_energy_J_m2": {"r²SCAN": 0.879, "PBEsol": 0.924, "RPBE": 0.715}, "work_of_separation_J_m2": {"r²SCAN": 2.63, "PBEsol": 2.76, "RPBE": 1.81}, "agreement": "The methods agree on the sign of the boundary's energy, and span 24% of r²SCAN's value. The methods agree on the sign of the work of separation, and span 36% of r²SCAN's value.", "r²SCAN_form": {"about": "A bond joins atoms within 3.05 Å. An atom is disturbed if its nearest shells, of twelve or more atoms, lie, as a root mean square, over a tenth of the shortest bond from their places in either grain. A hole's radius is the distance from its middle to the nearest nucleus. Counts are for one boundary.", "excess_volume_A3_per_A2": 0.25, "repeat_in_coincidence_cells": 1, "repeat's_area_A2": 45.2, "the_boundary's_plane_is": "a glide plane", "disturbed_atoms_per_nm2": 39.8, "net_bonds_missing_per_nm2": 17.7, "bonds_cut_in_separation_per_nm2": 44.2, "shortest_distances_A": {"bicrystal": {"Cu–Cu": 2.35}, "bulk": {"Cu–Cu": 2.53}}, "roomiest_hole's_radius_A": {"bicrystal": 2.06, "bulk": 1.79}}, "r²SCAN_sites": {"about": "The 11 most disturbed of the boundary's unlike sites, and then the bulk's.", "columns": ["element", "height_over_the_boundary_A", "in_each_repeat", "bonds", "shortest_bond_A", "mean_bond_A", "voronoi_volume_A3", "bader_charge_e"], "rows": [["Cu", 0.53, 2, 9, 2.35, 2.41, 11.4, -0.07], ["Cu", 1.61, 2, 12, 2.5, 2.6, 12.5, 0.03], ["Cu", 1.54, 2, 12, 2.39, 2.53, 11.4, -0.02], ["Cu", 1.33, 2, 11, 2.4, 2.51, 11.7, -0.02], ["Cu", 1.97, 2, 11, 2.4, 2.54, 12.2, 0.0], ["Cu", 0.54, 2, 11, 2.46, 2.51, 11.8, -0.01], ["Cu", 1.01, 2, 11, 2.35, 2.55, 12.3, 0.0], ["Cu", 0.5, 2, 12, 2.48, 2.61, 12.8, 0.05], ["Cu", 2.32, 2, 11, 2.39, 2.51, 12.0, 0.0], ["Cu", 2.61, 2, 12, 2.35, 2.53, 11.4, 0.0], ["Cu", 2.75, 2, 12, 2.49, 2.54, 11.6, 0.01], ["Cu", "bulk", null, 12, 2.53, 2.53, 11.4, 0.0]]}, "r²SCAN_other_forms": [{"repeat_in_coincidence_cells": 1, "boundary_energy_J_m2": 0.918, "excess_volume_A3_per_A2": 0.26}, {"repeat_in_coincidence_cells": 2, "boundary_energy_J_m2": 0.929, "excess_volume_A3_per_A2": 0.24}], "r²SCAN_structure": {"about": "The relaxed bicrystal, in Cartesian Å. One boundary lies at z = 12.13, and the other at about 0.", "cell": [[4.379, 0.0, 0.0], [1.46, 10.322, 0.0], [0.0, 0.0, 24.259]], "atoms": ["Cu 4.44 2.70 0.50", "Cu 4.40 5.18 0.53", "Cu 2.22 4.04 0.54", "Cu 2.26 1.62 1.01", "Cu 4.38 0.34 1.33", "Cu 3.67 9.37 1.54", "Cu 1.47 8.11 1.61", "Cu 3.65 6.93 1.97", "Cu 1.51 5.70 2.32", "Cu 3.64 4.41 2.61", "Cu 1.44 3.21 2.75", "Cu 3.66 1.97 3.03", "Cu 1.48 0.73 3.29", "Cu 5.11 9.79 3.53", "Cu 2.90 8.55 3.76", "Cu 5.11 7.34 4.01", "Cu 2.94 6.10 4.32", "Cu 0.74 4.86 4.57", "Cu 2.91 3.60 4.83", "Cu 0.73 2.38 5.04", "Cu 2.92 1.13 5.30", "Cu 2.19 10.21 5.54", "Cu 4.37 8.97 5.80", "Cu 2.19 7.74 6.06", "Cu 4.39 6.51 6.33", "Cu 2.19 5.27 6.59", "Cu 4.38 4.03 6.83", "Cu 2.19 2.78 7.09", "Cu 4.39 1.56 7.30", "Cu 2.18 0.31 7.55", "Cu 1.44 9.38 7.81", "Cu 3.65 8.15 8.12", "Cu 1.48 6.93 8.37", "Cu 3.65 5.69 8.60", "Cu 1.44 4.43 8.84", "Cu 3.64 3.19 9.10", "Cu 1.48 1.95 9.38", "Cu 3.66 0.75 9.52", "Cu 2.87 9.78 9.81", "Cu 5.11 8.55 10.16", "Cu 2.91 7.38 10.52", "Cu 5.09 6.11 10.59", "Cu 2.92 4.82 10.80", "Cu 0.66 3.54 11.12", "Cu 0.69 1.12 11.59", "Cu 4.36 10.30 11.60", "Cu 2.85 2.46 11.63", "Cu 1.39 7.62 12.63", "Cu 1.44 5.14 12.66", "Cu 3.61 6.28 12.67", "Cu 3.58 8.70 13.14", "Cu 1.46 9.98 13.46", "Cu 2.17 0.95 13.67", "Cu 4.37 2.21 13.74", "Cu 2.19 3.39 14.10", "Cu 4.33 4.62 14.45", "Cu 2.20 5.91 14.74", "Cu 4.40 7.12 14.88", "Cu 2.18 8.35 15.16", "Cu 4.36 9.59 15.42", "Cu 0.73 0.53 15.66", "Cu 2.94 1.77 15.89", "Cu 0.73 2.99 16.14", "Cu 2.90 4.22 16.45", "Cu 5.10 5.47 16.70", "Cu 2.93 6.72 16.96", "Cu 5.11 7.94 17.17", "Cu 2.92 9.19 17.43", "Cu 3.65 0.11 17.67", "Cu 1.47 1.35 17.93", "Cu 3.65 2.58 18.19", "Cu 1.45 3.81 18.46", "Cu 3.65 5.05 18.72", "Cu 1.46 6.29 18.96", "Cu 3.65 7.54 19.22", "Cu 1.45 8.77 19.43", "Cu 3.66 10.02 19.68", "Cu 4.40 0.94 19.94", "Cu 2.19 2.18 20.25", "Cu 4.36 3.39 20.50", "Cu 2.19 4.63 20.72", "Cu 4.40 5.89 20.97", "Cu 2.20 7.14 21.23", "Cu 4.36 8.37 21.51", "Cu 2.18 9.57 21.65", "Cu 2.97 0.54 21.93", "Cu 0.73 1.77 22.29", "Cu 2.93 2.95 22.65", "Cu 0.75 4.21 22.72", "Cu 2.92 5.50 22.93", "Cu 5.18 6.78 23.25", "Cu 5.14 9.20 23.72", "Cu 1.48 0.02 23.73", "Cu 2.98 7.87 23.76"]}, "run_times": ["search for the boundary's low forms, on the learned potential NEP89 (in LAMMPS) and the learned potential PET-MAD, 2 runs: 446 to 455 s each on 16 vCPUs (AMD EPYC).", "r²SCAN relaxation of the bulk, in our DFT code (1 atoms): 13 s on 16 vCPUs (AMD EPYC).", "r²SCAN relaxation of one form of the boundary, with single points of it and of the perfect crystal, in our DFT code, 5 runs (94 atoms): 323 to 574 s each on 16 vCPUs (AMD EPYC).", "r²SCAN relaxation of one form of the boundary, with single points of it and of the perfect crystal, in our DFT code (200 atoms): 588 s on 32 vCPUs (AMD EPYC).", "r²SCAN single points of the bicrystal and the perfect crystal, in our DFT code, 2 runs (94 atoms): 1,058 to 1,522 s each on 16 vCPUs (AMD EPYC).", "search for the weakest cut, on the learned potential PET-MAD (94 atoms): 113 s on 16 vCPUs (AMD EPYC).", "r²SCAN relaxation and single point of the cleaved cell, in our DFT code (94 atoms): 999 s on 32 vCPUs (AMD EPYC).", "PBEsol relaxation of the bulk, in our DFT code (1 atoms): 12 s on 16 vCPUs (AMD EPYC).", "PBEsol single points of the bicrystal and the perfect crystal, in our DFT code (94 atoms): 476 s on 16 vCPUs (AMD EPYC).", "PBEsol single point of the cleaved cell, in our DFT code (94 atoms): 743 s on 32 vCPUs (Intel Xeon).", "RPBE relaxation of the bulk, in our DFT code (1 atoms): 13 s on 16 vCPUs (AMD EPYC).", "RPBE single points of the bicrystal and the perfect crystal, in our DFT code (94 atoms): 605 s on 16 vCPUs (AMD EPYC).", "RPBE single point of the cleaved cell, in our DFT code (94 atoms): 697 s on 32 vCPUs (AMD EPYC).", "r²SCAN single points of the bicrystal and the perfect crystal, in our DFT code (200 atoms): 1,755 s on 32 vCPUs (Intel Xeon)."]}